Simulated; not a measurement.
{"formula": "LiBiAs2O7", "space_group": "C2", "property": "spin–orbit splittings at the band edges", "method": {"name": "r²SCAN with spin–orbit coupling", "program": "dft", "known_error": "In our tests on 11 semiconductors with no atom heavier than tellurium, r²SCAN's split-off energies were typically 5% under the measured ones (in Carrier and Wei, arXiv:cond-mat/0403409), while its gaps are usually too narrow, and its spin splittings have had only one test against measurement (Sakano et al., arXiv:1205.3005)."}, "notes": ["The bands, and so the gap, were made self-consistent with spin–orbit coupling, with no atom moved.", "Coordinates of k are in the reciprocal axes of the conventional cell.", "The remaining notes are on the crystal's structure and ground state.", "With spin–orbit coupling a gap in r²SCAN is usually too narrow, so it needn't be nearer the real one than the gap without."], "values": {"r²SCAN_gap_without_the_coupling_eV": 3.58, "r²SCAN_gap_with_the_coupling_eV": 3.12, "valence_top_at": "near k = (0.61, 0, 0.21)", "conduction_bottom_at": "near k = (0, 0.1, 0.5)", "valence_spin_splitting_meV": 3, "conduction_spin_splitting_meV": 79, "conduction_spin_splitting_coefficient_α_eV_Å": 0.55}, "structure": {"cell": {"a": 6.845, "b": 8.982, "c": 4.835, "beta": 99}, "sites": [["Li", "2a", 0, 0, 0], ["Bi", "2a", 0, 0.611, 0], ["As", "4c", 0.2326, 0.3191, 0.4157], ["O", "2b", 0, 0.3705, 0.5], ["O", "4c", 0.1212, 0.8072, 0.2721], ["O", "4c", 0.2206, 0.1614, 0.2292], ["O", "4c", 0.2254, 0.9703, 0.7669]], "relaxed_in": "r²SCAN", "starting_structure": "a calculated one from the Alexandria database"}, "ground_state": {"method": "r²SCAN", "program": "dft", "energy_above_hull_meV_per_atom": 44, "magnetic_order": "none"}, "notes_on_the_results": {"notes": ["Without the coupling, neither edge is a threefold level that lies clear of the other bands, so no split-off energy is given.", "Spins at the valence edge: the band's two branches lie 3.4 meV apart. The edge is a valley away from the k-points at which time reversal makes them meet, so it has no linear coefficient. Of such points the band comes nearest to the edge at the zone-boundary point k = (0, 1, 0), 73 meV lower, near which its branches part by 2αk, with α of 0.08 eV Å along [2 0 3] and next to nothing across it.", "Spins at the conduction edge: the band's two branches lie 79 meV apart. The edge lies 0.073 Å⁻¹ from the zone-boundary point k = (0, 0, 0.5), where time reversal makes them meet, and 21 meV lower than the band there. Near that point they part by 2αk, with a linear coefficient α of 0.55 eV Å along [0 1 0], 0.34 roughly along [1 0 2], and next to nothing at right angles to both. The spins point towards the point or away from it, in a radial pattern. Their component along any one axis makes up at most 81% of their squared length, with each direction of k weighted by its splitting squared. But the spin–orbit field that splits the branches keeps less to one axis than the spins do, since they follow it more fully along some axes than along others. The field's share, which is the largest α² over the sum of α² along α's three principal axes, is 72%, and counts as the overall share. Rashba's pattern makes up 1% of the spins' squared length, with the same weights.", "The remaining notes are on the crystal's structure and ground state.", "Without spin–orbit coupling, a wide gap in r²SCAN of an oxide of Bi is typically within about 10% of the measured edge of absorption."]}, "run_times": {"this_property": ["r²SCAN+SOC single point with band energies (11 atoms, 75 k-points, with a search for the band edges over many further k-points): 30 s on 16 vCPUs (Intel Xeon)."]}}